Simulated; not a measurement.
{"formula": "Ge", "space_group": "P6_3/mmc", "property": "point defect", "of": {"defect": "B on Ge's site", "site": ["Ge", "4e", 0, 0, 0.0932]}, "method": {"name": "r²SCAN supercell at one k-point, searched from several starting structures in PBEsol, corrected for its size, and set against HSE06's band edges", "program": "VASP 6.6.1, with our DFT code for the band edges and the permittivity, and pydefect 0.10.1 for the correction", "known_error": "Twenty-four acceptors' levels were 0.26 eV from measured ones on average, and mostly too deep; formation energies were 0.5 eV off for Schottky and Frenkel pairs, nearly all in halides, and a like calculation of neutral oxygen vacancies was 0.8 eV off."}, "notes": ["Charges from +1 to −1 were calculated, in a supercell of 56 atoms whose images lie 10.6 Å apart. There, at one mean-value k-point, away from Γ, VASP relaxed eight defect structures with PBEsol, and then, with r²SCAN, the best at each charge that the defect held. A relaxation stops, often at its first step in the second functional, once it is predicted to gain under 4 meV more in the first or 8 meV in the second, and that gain is counted. One that runs out of steps may have up to 50 meV left. The size correction (after Kumagai and Oba) uses a static permittivity of 14.6 to 15.7 by axis, from our DFT code's perturbation theory with r²SCAN. That functional gives this crystal a direct gap of only 0.27 eV, so the permittivity is a rough one, from a coarse k-mesh that avoids the points of high symmetry. Of two sites it is on the one that is lowest at a charge of −1, by 0.04 eV in PBEsol. Its other charges were started only there, and on another site its levels may differ.", "Only the nearest neighbours are listed, so longer bonds may be left out."], "caution": "The crystal's structure or ground state is in some doubt; see the notes after the results.", "structure": {"cell": {"a": 4.004, "c": 13.144}, "sites": [["Ge", "4e", 0, 0, 0.0932], ["Ge", "4f", "1/3", "2/3", 0.1559]], "relaxed_in": "r²SCAN", "starting_structure": "a calculated one from the Materials Project"}, "values": {"host_band_gap_eV": 0.57, "stable_charges": [0, -1], "transition_levels": [{"charges": "0/-1", "above_valence_band_eV": 0.02, "below_conduction_band_eV": 0.55, "kind": "shallow acceptor"}], "formation_energy_with_fermi_level_at_valence_band_top_eV": {"0": 0.91, "-1": 0.93}, "formation_energy_with_fermi_level_in_mid_gap_eV": 0.64, "growth_for_these_energies": {"favours_the_defect": "most", "chemical_potentials_from_elements_at_0_K_eV": {"B": -0.02, "Ge": 0.0}, "in_equilibrium_with": ["the phases into which the crystal would decompose, in its place", "elemental Ge", "solid GeB₃ (structure by analogy)"]}}, "measured": ["Measured on Ge (Fd-3m): defect level above the valence band 0.0104 eV (for B, 300 K, acceptor).", "Measured on Ge (Fd-3m): defect level above the valence band 0.01 eV (for B, acceptor, substitutional).", "Measured on Ge (diamond, Fd-3m): defect level above the valence band 0.0104 eV (for B, acceptor).", "Measured on Ge (phase not stated): defect level above the valence band 0.0104 eV (for B, 50 to 300 K, acceptor, electrical measurements).", "Measured on Ge (Fd-3m): defect level above the valence band 0.01 eV (for B, acceptor ionization energy)."], "ground_state": {"method": "r²SCAN", "program": "our DFT code", "energy_above_hull_meV_per_atom": 8, "magnetic_order": "none"}, "notes_on_the_results": {"notes": ["Aligned by the mean electrostatic potential, HSE06's valence-band top lies 0.11 eV below r²SCAN's, and its conduction-band bottom 0.17 eV above r²SCAN's, whose gap is 0.28 eV with the supercell's settings. Unless it is said below, a deep level stays put while those edges move, so its depth changes by that edge's shift.", "The level (0/−1) is shallow: no deeper state of its hole was found by a search that began in PBEsol, and a hydrogen-like model with a calculated band mass of 0.36 free-electron masses binds it by roughly 0.022 eV.", "At a charge of −1, it has 4 Ge at 2.12 to 2.16 Å, where Ge had 4 Ge at 2.45 Å.", "These energies put the crystal 8 meV per atom above its competing phases of other formulas, which is within the functional's error, so it is taken as level with them, which narrows the chemical potentials' range or fixes them.", "The remaining notes are on the crystal's structure and ground state.", "Another structure of this formula, a measured one (COD 9011999) in space group Fd-3m, lies 7 meV per atom below the crystal.", "In r²SCAN, a gap as narrow as this crystal's is often half the real one, or less."]}, "run_times": {"this_property": ["Our DFT code, r²SCAN single point (8 atoms, 72 k-points): 5 s on 4 vCPUs (AMD EPYC).", "Our DFT code, HSE06 single point with band energies, 2 runs (8 atoms, 98 k-points): 35 s (bands at 1 k-point) and 49 s (bands at 3 k-points) on 16 vCPUs (AMD EPYC).", "Our DFT code, r²SCAN single point with band energies (8 atoms, 147 k-points, bands at 4 k-points): 6 s on 4 vCPUs (AMD EPYC).", "Our DFT code, r²SCAN DFPT permittivity and Born charges with their ground state (8 atoms, 72 k-points): 4.7 min on 4 vCPUs (AMD EPYC).", "Our DFT code, r²SCAN DFPT Γ-point phonons with their ground state (8 atoms, 72 k-points): 3.4 min on 16 vCPUs (AMD EPYC).", "pydefect, finite-size charge corrections, 7 runs: 2 to 3 s each on 4 vCPUs (Intel Xeon), summing to 19 s.", "Its runs, timed or not, include those on the perfect crystal, and any on an element, but not those behind its hull of competing phases."]}}